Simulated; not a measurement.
{"formula": "Tl2CaGeBr6", "space_group": "R3", "property": "spin–orbit splittings at the band edges", "method": {"name": "r²SCAN with spin–orbit coupling", "program": "dft", "known_error": "In our tests on 11 semiconductors with no atom heavier than tellurium, r²SCAN's split-off energies were typically 5% under the measured ones (in Carrier and Wei, arXiv:cond-mat/0403409), while its gaps are usually too narrow, and its spin splittings have had only one test against measurement (Sakano et al., arXiv:1205.3005)."}, "notes": ["The bands, and so the gap, were made self-consistent with spin–orbit coupling, with no atom moved.", "Coordinates of k are in the reciprocal axes of the conventional cell.", "The remaining notes are on the crystal's structure and ground state.", "Without spin–orbit coupling, the gap in r²SCAN+rVV10 of a halide of Tl or Pb is typically about 10% too narrow.", "With spin–orbit coupling a gap in r²SCAN+rVV10 is usually too narrow, so it needn't be nearer the real one than the gap without."], "values": {"r²SCAN_gap_without_the_coupling_eV": 3.46, "r²SCAN_gap_with_the_coupling_eV": 3.29, "valence_top_at": "zone-boundary point k = (0, 0, 1.5)", "conduction_bottom_at": "near k = (0.02, 0.02, 1.5)", "valence_spin_splitting_meV": 0, "valence_spin_splitting_coefficient_α_eV_Å": 0.06, "conduction_spin_splitting_meV": 14, "conduction_spin_splitting_coefficient_α_eV_Å": 0.22}, "structure": {"cell": {"a": 7.816, "c": 18.601}, "sites": [["Tl", "3a", 0, 0, 0], ["Tl", "3a", 0, 0, 0.4963], ["Ca", "3a", 0, 0, 0.7284], ["Ge", "3a", 0, 0, 0.2281], ["Br", "9b", 0.0842, 0.3355, 0.3058], ["Br", "9b", 0.0896, 0.7428, 0.8071]], "relaxed_in": "r²SCAN+rVV10", "starting_structure": "a calculated one from the Alexandria database"}, "ground_state": {"method": "r²SCAN+rVV10", "program": "dft", "energy_above_hull_meV_per_atom": 55, "magnetic_order": "none"}, "notes_on_the_results": {"notes": ["Without the coupling, neither edge is a threefold level that lies clear of the other bands, so no split-off energy is given.", "Spins at the valence edge: the band's two branches lie within 1 meV of each other. Near the zone-boundary point k = (0, 0, 1.5) they part by 2αk, with a linear coefficient α of 0.06 eV Å in every direction. The spins point towards the point or away from it, in a radial pattern, one way where k lies along [0 0 1] and the other way where it lies across that. Their component along any one axis makes up at most 35% of their squared length, with each direction of k weighted by its splitting squared. Rashba's pattern makes up 13% of the spins' squared length, with the same weights.", "Spins at the conduction edge: the band's two branches lie 14 meV apart. The edge lies 0.034 Å⁻¹ from the zone-boundary point k = (0, 0, 1.5), where time reversal makes them meet, and 3.4 meV lower than the band there. Near that point they part by 2αk, with a linear coefficient α of 0.22 eV Å across [0 0 1] and 0.07 along it. The spins mix Rashba's pattern with a radial one. Their component along any one axis makes up at most 48% of their squared length, with each direction of k weighted by its splitting squared. Rashba's pattern makes up 40% of the spins' squared length, with the same weights."]}, "run_times": {"this_property": ["r²SCAN single point, 2 runs (10 atoms): 11 s (3×3×3 k-mesh) and 22 s (5×5×5 k-mesh) on 4 vCPUs (Intel Xeon).", "r²SCAN single point with band energies, 2 runs (10 atoms, 3×3×3 k-mesh): 11 s (bands at 3 k-points) and 34 s (bands at 47 k-points) on 4 vCPUs (Intel Xeon).", "r²SCAN+SOC single point with band energies (10 atoms, 3×3×3 k-mesh, with a search for the band edges over many further k-points): 29 s on 16 vCPUs (Intel Xeon).", "Together these used 13 vCPU-minutes."]}}